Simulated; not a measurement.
{"series": "Ions by the loss of AsH3 from In(AsH3)X3, in the gas", "what_changes": "the ligand X", "about": "These values are gathered from the members' own records, and the series may have further members that aren't given here. A pair of members is compared in the methods that have both. The methods disagree on it if two put it in opposite orders, each by more than any stated margin, and it's otherwise too close to tell if one is within that margin. Signs are counted likewise. A percentage is null where the mean size is within the margin. Agreement between methods doesn't show that they're right.", "quantities": [{"quantity": "the threshold at 0 K of dissociative ionisation, in eV", "methods_and_checks": ["A threshold is the least energy that an electron has to bring for the parts at rest, with no barrier or resonance calculated, and a negative one means that the step gives out energy. Single points in PySCF, in a triple-zeta basis with diffuse functions (quadruple zeta for CCSD(T)), on ωB97X-D3(BJ) structures, with a shared spin–orbit shift and, unless the value is vertical, zero-point energy. A member may never have been made. Each ion has the lowest form that any start reached. Other isomers weren't searched for, and may lie lower. The check that follows covers only the members that are marked as within it. On 16 measured thresholds of dissociative ionisation (of halomethanes, three hydrides and three carbonyls), ωB97M-V is off by a mean of 0.25 eV (2.1%), which passes the limit of 3% that was set beforehand, as do its trends."], "members": [{"member": "e⁻ + InH3(AsH3) → InH3⁺ (as loosely held pieces) + AsH3 + 2 e⁻ (X = H)", "note": "InH3⁺ has 1 stretched or broken In–H bond (2.45 Å). Without the long bond, its pieces are InH2 (Hirshfeld charge +0.85) and H (Hirshfeld charge +0.15). So this value isn't comparable with an intact ion's.", "ωB97M-V": 9.94, "PBE0-D3(BJ)": 9.81, "r²SCAN-D4": 9.83, "B2GP-PLYP-D3(BJ)": 9.86, "CCSD(T)": 9.92}, {"member": "e⁻ + InCl3(AsH3) → InCl3⁺ + AsH3 + 2 e⁻ (X = Cl)", "ωB97M-V": 11.58, "PBE0-D3(BJ)": 11.44, "r²SCAN-D4": 11.36, "B2GP-PLYP-D3(BJ)": 11.69, "CCSD(T)": 11.68}], "agreement": {"margin": 0.05, "all methods": {"on_each_member's_sign": {"agree": 2, "disagree": 0}, "on_each_pair's_order": {"agree": 1, "disagree": 0}}, "PBE0-D3(BJ) against ωB97M-V": {"on_each_member's_sign": {"agree": 2, "disagree": 0}, "on_each_pair's_order": {"agree": 1, "disagree": 0}, "mean_difference": -0.135, "mean_absolute_difference_as_percent_of_the_mean_size": 1.3, "mean_absolute_difference_in_changes_between_members_as_percent_of_their_mean_size": 0.6}, "r²SCAN-D4 against ωB97M-V": {"on_each_member's_sign": {"agree": 2, "disagree": 0}, "on_each_pair's_order": {"agree": 1, "disagree": 0}, "mean_difference": -0.165, "mean_absolute_difference_as_percent_of_the_mean_size": 1.5, "mean_absolute_difference_in_changes_between_members_as_percent_of_their_mean_size": 6.7}, "B2GP-PLYP-D3(BJ) against ωB97M-V": {"on_each_member's_sign": {"agree": 2, "disagree": 0}, "on_each_pair's_order": {"agree": 1, "disagree": 0}, "mean_difference": 0.015, "mean_absolute_difference_as_percent_of_the_mean_size": 0.9, "mean_absolute_difference_in_changes_between_members_as_percent_of_their_mean_size": 11.6}, "CCSD(T) against ωB97M-V": {"on_each_member's_sign": {"agree": 2, "disagree": 0}, "on_each_pair's_order": {"agree": 1, "disagree": 0}, "mean_difference": 0.04, "mean_absolute_difference_as_percent_of_the_mean_size": 0.6, "mean_absolute_difference_in_changes_between_members_as_percent_of_their_mean_size": 7.3}}}, {"quantity": "the threshold at 0 K of dissociative attachment, with the electron on what remains, in eV", "methods_and_checks": ["A threshold is the least energy that an electron has to bring for the parts at rest, with no barrier or resonance calculated, and a negative one means that the step gives out energy. Single points in PySCF, in a triple-zeta basis with diffuse functions (quadruple zeta for CCSD(T)), on ωB97X-D3(BJ) structures, with a shared spin–orbit shift and, unless the value is vertical, zero-point energy. A member may never have been made. Each ion has the lowest form that any start reached. Other isomers weren't searched for, and may lie lower. Thresholds of attachment aren't checked against measurements."], "members": [{"member": "e⁻ + InH3(AsH3) → InH3⁻ + AsH3 (X = H)", "ωB97M-V": -0.22, "PBE0-D3(BJ)": -0.24, "r²SCAN-D4": -0.33, "B2GP-PLYP-D3(BJ)": -0.09, "CCSD(T)": -0.26}, {"member": "e⁻ + InCl3(AsH3) → InCl3⁻ + AsH3 (X = Cl)", "ωB97M-V": -1.86, "PBE0-D3(BJ)": -1.83, "r²SCAN-D4": -1.95, "B2GP-PLYP-D3(BJ)": -1.74, "CCSD(T)": -1.84}], "agreement": {"margin": 0.05, "all methods": {"on_each_member's_sign": {"agree": 2, "disagree": 0}, "on_each_pair's_order": {"agree": 1, "disagree": 0}}, "PBE0-D3(BJ) against ωB97M-V": {"on_each_member's_sign": {"agree": 2, "disagree": 0}, "on_each_pair's_order": {"agree": 1, "disagree": 0}, "mean_difference": 0.005, "mean_absolute_difference_as_percent_of_the_mean_size": 2.4, "mean_absolute_difference_in_changes_between_members_as_percent_of_their_mean_size": 3.0}, "r²SCAN-D4 against ωB97M-V": {"on_each_member's_sign": {"agree": 2, "disagree": 0}, "on_each_pair's_order": {"agree": 1, "disagree": 0}, "mean_difference": -0.1, "mean_absolute_difference_as_percent_of_the_mean_size": 9.6, "mean_absolute_difference_in_changes_between_members_as_percent_of_their_mean_size": 1.2}, "B2GP-PLYP-D3(BJ) against ωB97M-V": {"on_each_member's_sign": {"agree": 2, "disagree": 0}, "on_each_pair's_order": {"agree": 1, "disagree": 0}, "mean_difference": 0.125, "mean_absolute_difference_as_percent_of_the_mean_size": 12.0, "mean_absolute_difference_in_changes_between_members_as_percent_of_their_mean_size": 0.6}, "CCSD(T) against ωB97M-V": {"on_each_member's_sign": {"agree": 2, "disagree": 0}, "on_each_pair's_order": {"agree": 1, "disagree": 0}, "mean_difference": -0.01, "mean_absolute_difference_as_percent_of_the_mean_size": 2.9, "mean_absolute_difference_in_changes_between_members_as_percent_of_their_mean_size": 3.7}}}]}